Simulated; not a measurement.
{"property": "capture of carriers at a defect's level", "host": "4H-SiC", "formula": "SiC", "space_group": "P6_3mc", "defect": "Hg on a site of Si", "symbol": "Hg_Si", "level": "(0/-1)", "lies_on": "the hexagonal site of Si", "series": ["Capture at the levels of Hg_Si in 4H-SiC", "Capture at the (0/-1) level of Hg_Si in 4H-SiC, alone and with a neighbouring defect", "Capture at the (0/-1) level of defects on a site of Si in 4H-SiC", "Capture at the (0/-1) level of Hg on a group-IV site, in several hosts"], "method": "Every value is calculated by DFT, and not measured, in our plane-wave PAW DFT code. Each is under its method's name: the screened hybrid HSE06; DD-r²SCAN, which is r²SCAN with a share of 1/ε∞ = 0.151 of unscreened exact exchange; the middle-range hybrid HISS; or plain r²SCAN, whose gap is too narrow. The cell has 160 sites, on r²SCAN's lattice, with a shifted 2×2×2 k-mesh and smooth cutoffs centred on 390 eV (HSE06, DD-r²SCAN, HISS and r²SCAN). Each charge's start came from a search of many sites, shapes and spins in r²SCAN and HSE06. HSE06 relaxed those starts. To find two states that a downhill path joins, one charge's structure is then given the other charge and relaxed. Each method relaxed both states at those spins, and followed each along the line through the minima, with closed shells kept unpolarised. Lower electronic states were searched for at both minima's structures, and not at the other points. The points take a looser SCF tolerance than the default, which moved a test's energy by under 0.2 meV. Where the carrier leaves its orbital on the defect, the difference of the two curves is extended as a straight line. Levels have Kumagai and Oba's correction (Phys. Rev. B 89, 195205), and count from that method's own band edges. The ions beyond the cell are added, as a second vibration that a point charge displaces, to the relaxation energies, Huang–Rhys factors, light, barriers and cross-sections. Cross-sections follow Alkauskas, Yan and Van de Walle (Phys. Rev. B 90, 075202), on each method's anharmonic curves. All take HSE06's electron–phonon coupling with the bands within 26 meV of the edge, uncorrected for the cell's charge, and a point charge's Sommerfeld factor at HSE06's harmonic mean mass. That analysis is by our own code. There is no spin–orbit coupling, dispersion term, vibrational entropy or narrowing of the gap by vibrations.", "lab_check": {"result": "This kind missed most of the marks that were set before it was compared with measurements. Only its levels passed. The figures are HSE06's, mostly for Si, Ge and GaN, and no gate oxide or silicon nitride was checked.", "levels": "Passed in HSE06 and DD-r²SCAN, and missed in the other two. 55 of 57 were found, and missed by 0.13 eV on average (10% of the gap), and by up to 0.67. DD-r²SCAN's missed by 0.13, HISS's by 0.18 and r²SCAN's by 0.28. Differences within a host missed by 0.14 eV, which is 90% of their mean size, though those over 0.2 eV had the right sign in 93% of pairs. The only three in oxides (Ga₂O₃ and ZnO) were all about 0.4 eV too shallow (34 to 71% of their depth). HSE06's gaps of GaN and AlN are 8% too narrow, and the other hybrids' 5 to 16% too wide. Oxides' gaps may be further off.", "relaxation_energies": "Missed. 20 were too large by 0.17 eV on average (53% of the measured mean), as an offset and not a factor, and the other hybrids' were larger still. In GaN about 0.07 eV of that comes from how the measured ones are defined. Changes within a host were good to 28%, and those over 0.1 eV had the right sign in 96% of pairs. Ten phonon energies were 37% too low, largely as they leave out the ions beyond the cell.", "light": "Missed. All 16 energies were too low, by 0.45 eV on average (17%; DD-r²SCAN's missed by 12% and HISS's by 11%) and by up to 1.3 in ZnO, though changes over 0.2 eV within a host all had the right sign. Ten widths in GaN were within 11% on average, but their order was unreliable.", "cross_sections": "Missed badly. 30 of 44 got a value. The 16 that release under three times their relaxation energy were off by a median factor of 10, and by up to 10⁵. The other 14 were off by a median factor of about 6,000, and by up to 10¹⁰ or more, nearly all too low, as were all 7 at attractive centres.", "barriers": "Missed. The cross-sections' own had a value for only 11, which missed by 0.02 eV on average, or as much as their size. Of the 16 classical barriers on the curves, 8 were under 0.1 eV, and the rest were 0.12 to 2.3 eV. So a high barrier or a small cross-section here doesn't show that the real capture is slow."}, "known_error": "A random sample, of 69 levels of 25 defects, was repeated in HSE06 in a cell about twice as large, at one k-point. In gaps over 2 eV the levels moved by 0.3% of the gap on average, the relaxation energies by 1.5% of their mean and the barriers by 5% of theirs. In narrower gaps those were 1.3%, 7% and 27%, the last mostly in a few cases. Cross-sections typically moved under twofold, but at worst by over 10⁵ (in Ge). By the later, fuller set of those repeats, about one in nine distances between the minima, and one in seven Huang–Rhys factors, moved by 10% or more. Searching 26 crossings in all coordinates changed their barriers by about 20% of their mean, and lowered 5 by over 0.1 eV. In a small cell, VASP's HSE06 repeated 172 sums of the two relaxation energies to 0.3% of their mean in the wider gaps, and to 0.5% in the narrower. In one more it ended in another electronic state, and was 55% higher. A barrier that rests on an extended curve is rough. Searching 47 defects again, with three times the random moves, found a state that was over 0.1 eV lower at 5 of their 154 stable charges (3%), all in oxides.", "definitions": "Q is the mass-weighted distance along the straight line from the higher charge's minimum (x = 0) to the lower's (x = 1). A charge's relaxation energy is its energy at the other's structure above its own minimum. Its phonon energy is from the cell's curvature along Q about that minimum, and its Huang–Rhys factor counts the phonons in its relaxation. A barrier on the curves is the least classical energy at which the two states meet, with the carrier at its band's edge. Tunnelling or a crossing off the line can make a real activation energy far lower, and a repulsive centre's field adds to it. Marcus's is (released − λ)²/4λ, for the mean relaxation energy λ, where the two are within twofold. A capture is inverted if it releases more than the final charge's relaxation energy. Light's energies are vertical ones, between the level and that band's edge. They're given where they lie in the gap and both charges keep the carrier on the defect, and don't show that it glows. A width is at half height, for a Gaussian. It takes one vibration along the line for all those in the cell, and so is narrower than they would give wherever soft and stiff ones both take part. A cross-section is for direct capture by many phonons alone, into one final structure, and is the coefficient over √(3kT/m), with the density-of-states mass. It leaves out capture through excited or hydrogen-like states, other vibrations, Auger capture and light, so a real one can be far larger. The carrier is taken to be in its band, though many oxides trap holes by themselves. A host's atom between the sites, with an empty site beside it, has sometimes just swung aside by about 1 Å, with its bonds whole. A small v is a vacancy.", "notes_with_values_in_HSE06_unless_they_name_another_method": ["Some of these results are doubtful; see the notes after them."], "band_gap_eV": {"HSE06": 3.14, "DD-r²SCAN": 3.5, "HISS": 3.68, "r²SCAN": 2.61}, "level_above_valence_band_eV": {"HSE06": 1.05, "DD-r²SCAN": 1.22, "HISS": 1.29, "r²SCAN": 0.79}, "distance_between_the_minima_u½Å": {"HSE06": 1.17, "DD-r²SCAN": 1.23, "HISS": 1.38, "r²SCAN": 1.03}, "longest_move_of_an_atom_Å": {"HSE06": 0.07, "DD-r²SCAN": 0.07, "HISS": 0.08, "r²SCAN": 0.06}, "part_of_each_relaxation_energy_from_ions_beyond_the_cell_eV": 0.09, "states": [{"charge": 0, "net_spin_μB": 2, "structure_in_HSE06": "One Hg lies on a 4-fold site of Si, with 4 C at 2.12 to 2.20 Å.", "relaxation_energy_eV": {"HSE06": 0.27, "DD-r²SCAN": 0.28, "HISS": 0.32, "r²SCAN": 0.24}, "phonon_energy_meV": {"HSE06": 33, "DD-r²SCAN": 31, "HISS": 30, "r²SCAN": 34}, "Huang_Rhys_factor": {"HSE06": 6.4, "DD-r²SCAN": 6.9, "HISS": 8.4, "r²SCAN": 5.2}}, {"charge": -1, "net_spin_μB": 1, "structure_in_HSE06": "One Hg lies on a 4-fold site of Si, with 4 C at 2.15 to 2.24 Å.", "relaxation_energy_eV": {"HSE06": 0.29, "DD-r²SCAN": 0.31, "HISS": 0.36, "r²SCAN": 0.25}, "phonon_energy_meV": {"HSE06": 37, "DD-r²SCAN": 36, "HISS": 35, "r²SCAN": 37}, "Huang_Rhys_factor": {"HSE06": 6.2, "DD-r²SCAN": 7.0, "HISS": 8.5, "r²SCAN": 5.0}}], "electron_capture": {"reaction": "Hg_Si(0) + e⁻ → Hg_Si(-1)", "centre": "neutral", "energy_released_eV": {"HSE06": 2.09, "DD-r²SCAN": 2.28, "HISS": 2.39, "r²SCAN": 1.82}, "barrier_rests_on_an_extended_curve_in": "HSE06, DD-r²SCAN, HISS and r²SCAN", "barrier_on_the_curves_eV": {"HSE06": "over 2.5", "DD-r²SCAN": "over 2.5"}, "Marcus's_barrier_eV": {"HSE06": "over 2.5", "DD-r²SCAN": "over 2.5", "HISS": "over 2.5", "r²SCAN": "over 2.5"}, "emitted_light_eV": {"HSE06": 1.8, "DD-r²SCAN": 1.97, "HISS": 2.03, "r²SCAN": 1.57}, "its_width_at_0_K_eV": {"DD-r²SCAN": 0.32, "HISS": 0.34}, "absorbed_light_that_frees_the_carrier_eV": {"HSE06": 2.36, "DD-r²SCAN": 2.56, "HISS": 2.71, "r²SCAN": 2.06}, "doubts_on_the_cross_section": "In HSE06 the capture releases over three times its relaxation energy, where one vibration gives far too little, and other routes usually take over.", "direct_multiphonon_cross_section_at_300_K_cm²": {"HSE06": "under 1e-24", "DD-r²SCAN": "under 1e-24", "HISS": "under 1e-24", "r²SCAN": "under 1e-24"}, "in_HSE06": {"coupling_eV_per_u½Å": 0.0088, "coupling_taken_at": "Hg_Si(-1)", "Sommerfeld_factor_at_300_K": 1.0}}, "hole_capture": {"reaction": "Hg_Si(-1) + h⁺ → Hg_Si(0)", "centre": "attractive", "energy_released_eV": {"HSE06": 1.05, "DD-r²SCAN": 1.22, "HISS": 1.29, "r²SCAN": 0.79}, "barrier_rests_on_an_extended_curve_in": "HSE06, DD-r²SCAN, HISS and r²SCAN", "Marcus's_barrier_eV": {"HSE06": 0.53, "DD-r²SCAN": 0.71, "HISS": 0.66, "r²SCAN": 0.3}, "emitted_light_eV": {"HSE06": 0.78, "DD-r²SCAN": 0.94, "HISS": 0.97, "r²SCAN": 0.55}, "its_width_at_0_K_eV": {"HSE06": 0.3, "DD-r²SCAN": 0.31, "HISS": 0.31, "r²SCAN": 0.29}, "absorbed_light_that_frees_the_carrier_eV": {"HSE06": 1.34, "DD-r²SCAN": 1.54, "HISS": 1.65, "r²SCAN": 1.03}, "doubts_on_the_cross_section": "In HSE06 the capture releases over three times its relaxation energy, where one vibration gives far too little, and other routes usually take over. An attractive centre often captures much faster through its hydrogen-like states.", "direct_multiphonon_cross_section_at_300_K_cm²": {"HSE06": 1.6e-17, "DD-r²SCAN": 1.2e-18, "HISS": 1e-18, "r²SCAN": 3.1e-16}, "its_range_among_the_hybrids_in_decades": 1.2, "in_HSE06": {"coupling_eV_per_u½Å": 0.057, "coupling_taken_at": "Hg_Si(-1)", "Sommerfeld_factor_at_300_K": 13.0, "coefficient_at_300_K_cm³_per_s": 1.5e-10, "cross_section_cm²": {"150 K": 1.3e-17, "450 K": 2.9e-17}, "its_activation_energy_near_300_K_eV": 0.03}}, "agreement_between_methods": {"the_level_lies": {"in the gap's lower half": "HSE06, DD-r²SCAN, HISS and r²SCAN"}, "the_lower_barrier_on_the_curves_is": {"the hole's": "HSE06, DD-r²SCAN, HISS and r²SCAN"}, "the_electron's_capture_is": {"inverted": "HSE06, DD-r²SCAN, HISS and r²SCAN"}, "the_hole's_capture_is": {"inverted": "HSE06, DD-r²SCAN, HISS and r²SCAN"}, "range_of_λ_among_the_hybrids_as_percent_of_its_mean": 19}, "atoms_in_HSE06": {"orbital_that_takes_the_carrier": "By Löwdin's projections at x = 0.5 and one k-point, which can make like atoms differ, it has 30% on C4 (mostly p), 24% on C3 (mostly p) and 10% on Hg1 (mostly p), and 7% on the half of the atoms that is furthest from the defect.", "bonds_and_near_distances_that_change_most_Å_from_0_to_-1": ["C2–Hg1 2.186 → 2.237", "C4–Hg1 2.196 → 2.147", "Si2–C4 1.857 → 1.812", "Si1–C3 1.857 → 1.812", "C3–Hg1 2.188 → 2.148", "C1–Hg1 2.118 → 2.154"], "columns": "atom | place at x = 0, in Å from the defect's middle | move to x = 1, in Å | moments at x = 0 and 1, in μB | Bader charges likewise", "nearest_atoms": ["Hg1 | 0.00 0.00 0.00 | 0.05 -0.02 -0.04 | 0.29 0.15 | 0.44 0.40", "C1 | 0.01 0.00 2.12 | -0.02 0.01 0.00 | 0.02 0.03 | -2.51 -2.54", "C2 | -1.76 1.01 -0.82 | -0.02 0.01 0.02 | 0.29 0.35 | -2.30 -2.28", "C3 | 0.00 -2.03 -0.81 | -0.03 0.00 0.02 | 0.29 0.05 | -2.29 -2.52", "C4 | 1.77 1.02 -0.81 | -0.01 0.02 0.02 | 0.31 0.04 | -2.28 -2.53", "Si1 | -1.56 -2.70 -0.06 | 0.02 -0.01 -0.01 | 0.04 0.00 | 2.86 2.88", "Si2 | 1.56 2.70 -0.05 | 0.02 -0.01 -0.01 | 0.04 0.00 | 2.86 2.88", "Si3 | 3.12 0.00 -0.05 | -0.02 0.03 -0.02 | 0.04 0.01 | 2.86 2.86", "Si4 | 1.56 0.90 -2.64 | 0.01 0.01 0.04 | 0.02 0.00 | 2.88 2.88"]}, "curves_in_HSE06": {"columns": "x | Q in u½Å | the cell's energy in eV above its own minimum, of Hg_Si(0) | of Hg_Si(-1). Brackets mark a point that the curve leaves out, as one charge's electrons are changing their state there or before it, and a dash one that wasn't obtained.", "points": ["-3.87 | -4.52 | 2.594 | –", "-2.84 | -3.32 | 1.400 | –", "-1.87 | -2.19 | 0.604 | –", "-0.89 | -1.04 | 0.135 | (0.511)", "0.00 | 0.00 | 0.000 | (0.201)", "0.25 | 0.29 | 0.011 | 0.118", "0.50 | 0.58 | 0.045 | 0.053", "0.75 | 0.88 | 0.102 | 0.013", "1.00 | 1.17 | 0.185 | 0.000", "1.81 | 2.11 | (0.476) | 0.147", "2.62 | 3.06 | – | 0.609", "3.44 | 4.02 | – | 1.407", "4.29 | 5.01 | – | 2.607"]}, "host_crystal": {"primitive_cell_Å": ["3.0779 0.0000 0.0000", "-1.5390 2.6655 0.0000", "0.0000 0.0000 10.0772"], "supercell_matrix": [[0, 4, 0], [2, -1, -1], [-5, -2, 0]], "nearest_image_Å": 12.3, "means_over_directions_in_r²SCAN": {"optical_permittivity": 6.64, "static_permittivity": 10.0, "mean_longitudinal_optical_phonon_meV": 121}, "masses_of_one_band_and_valley_in_HSE06": {"electron": {"density_of_states": 0.35, "harmonic_mean": 0.34}, "hole": {"density_of_states": 1.6, "harmonic_mean": 0.68}}}, "notes_on_the_results": {"notes_with_values_in_HSE06_unless_they_name_another_method": ["In HSE06 and r²SCAN the carrier changes its orbital on the defect between the minima. The curves keep to one orbital, so barriers beyond that change are less sure."]}, "run_times": ["HSE06 relaxation and search for lower electronic states in our DFT code, 3 runs (160 atoms): 24 to 31 s each on one H200.", "HSE06 in our DFT code: both charges' relaxations, the points of both curves, and the searches for lower electronic states (160 atoms): 269 s on one H200.", "HSE06 relaxation of the perfect supercell, and band edges in the primitive cell, in our DFT code (160 atoms): 12 s on one H200.", "HSE06 electron–phonon couplings with the band edges in our DFT code (160 atoms): 118 s on one H200.", "DD-r²SCAN in our DFT code: both charges' relaxations, the points of both curves, and the searches for lower electronic states (160 atoms): 321 s on one H200.", "DD-r²SCAN relaxation of the perfect supercell, and band edges in the primitive cell, in our DFT code (160 atoms): 15 s on one H100.", "HISS in our DFT code: both charges' relaxations, the points of both curves, and the searches for lower electronic states (160 atoms): 317 s on one H200.", "HISS relaxation of the perfect supercell, and band edges in the primitive cell, in our DFT code (160 atoms): 33 s on one H200.", "r²SCAN in our DFT code: both charges' relaxations, the points of both curves, and the searches for lower electronic states (160 atoms): 916 s on 32 vCPUs (AMD EPYC).", "r²SCAN relaxation of the perfect supercell, and band edges in the primitive cell, in our DFT code (160 atoms): 17 s on 32 vCPUs (AMD EPYC)."]}